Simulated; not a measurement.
{"formula": "SrSO4", "space_group": "P6_422", "property": "Bader charges", "method": {"name": "r²SCAN, with Bader's analysis of the density", "program": "our DFT code", "known_error": "In our tests on over 100 crystals, our DFT code's and VASP's mean charges of an element differed by 0.01 e in the median, and by about 0.3 e at most, in perchlorates, where our DFT code's match a calculation with all the electrons."}, "notes": ["A Bader charge is not an oxidation state: in a salt it's usually smaller, and in an alloy it also counts how the atoms share the space.", "Our own script averages the atoms' charges, and gives any maximum of the density on a bond between two like atoms of a non-metal or metalloid to those atoms.", "The remaining notes are on the crystal's structure and ground state.", "The gap in r²SCAN is typically 20 to 30% too narrow, by our tests."], "values": {"mean_charges_e": {"Sr": 1.72, "S": 4.09, "O": -1.45}, "mean_basin_volumes_Å3": {"Sr": 17.1, "S": 3.5, "O": 16.7}}, "structure": {"cell": {"a": 7.32, "c": 6.513}, "sites": [["Sr", "3c", 0.5, 0, 0], ["S", "3d", 0.5, 0, 0.5], ["O", "12k", 0.1317, 0.4503, 0.6977]], "relaxed_in": "r²SCAN", "starting_structure": "a guess, made by putting other elements into another crystal's structure, and relaxing or resizing it with learned potentials"}, "ground_state": {"method": "r²SCAN", "program": "our DFT code", "energy_above_hull_meV_per_atom": 21, "magnetic_order": "none"}, "notes_on_the_results": {"notes": ["The basins leave out 13% of the cell, where the density is under 0.001 electrons per bohr³.", "The remaining notes are on the crystal's structure and ground state.", "The crystal lies 21 meV per atom above another structure of this formula, one built by analogy with a form of SrSeO₄, in space group P2_1/c.", "Another structure of this formula, a measured one (COD 9004483) in space group Pnma, lies 19 meV per atom below the crystal."]}, "run_times": {"this_property": ["Our DFT code, r²SCAN single point with Bader charges (18 atoms, 150 k-points): 23 s on 4 vCPUs (AMD EPYC)."]}}